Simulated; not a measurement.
{"formula": "TmBi", "space_group": "Fm-3m", "property": "Bader charges", "method": {"name": "r²SCAN+rVV10, with Bader's analysis of the density", "program": "our DFT code", "known_error": "In our tests on ten compounds of lanthanides with 4f in the core, our DFT code's charge on the lanthanide was 0.03 to 0.08 e higher than VASP's, and no other element's differed by more."}, "notes": ["A Bader charge is not an oxidation state: in a salt it's usually smaller, and in an alloy it also counts how the atoms share the space.", "Our own script averages the atoms' charges, and gives any maximum of the density on a bond between two like atoms of a non-metal or metalloid to those atoms.", "Electrons between the atoms, as in an electride, count as an atom's unless the density has a maximum there.", "The values leave out spin–orbit coupling.", "The remaining notes are on the crystal's structure and ground state.", "Tm is calculated as trivalent, with its 4f electrons held in the core, so their moment and levels are left out. Its PAW file is pslibrary's, regenerated with an added f projector that was set by agreement with VASP.", "The ground state's values with spin–orbit coupling are our DFT code's without it, plus the changes that VASP finds in r²SCAN, since our DFT code can't add it with our PAW files that hold 4f electrons in the core."], "values": {"mean_charges_e": {"Tm": 1.64, "Bi": -1.64}, "mean_basin_volumes_Å3": {"Tm": 17.5, "Bi": 42.0}}, "structure": {"cell": {"a": 6.195}, "sites": [["Tm", "4a", 0, 0, 0], ["Bi", "4b", 0.5, 0.5, 0.5]], "relaxed_in": "r²SCAN+rVV10", "starting_structure": "a calculated one from the Materials Project"}, "ground_state": {"method": "r²SCAN+rVV10", "program": "our DFT code", "energy_above_hull_meV_per_atom": 0, "magnetic_order_without_4f_moments": "none"}, "run_times": {"this_property": ["Our DFT code, r²SCAN+rVV10 single point with Bader charges (2 atoms, 15×15×15 k-mesh): 6 s on 4 vCPUs (AMD EPYC)."]}}